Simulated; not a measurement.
{"material": "amorphous SiO₂/largely crystalline HfO₂ with an oxide layer of 75% Sn and 25% Mg", "family": "dipole layers between amorphous silica and largely crystalline hafnia", "design": {"dopant": "Sn", "codopant": "Mg", "share": 25}, "added_cations_1e14_per_cm2": {"Mg": 1.81, "Sn": 5.44}, "method": "Learned potentials made this structure. NEP89 quenched the two films, and PET-MAD relaxed them, and then, with every mass set to 25 u, melted the middle of the stack at 5000 K, held it at 3200 K for 4.5 ps, cooled it to 1400 K in 9 ps and then to 100 K, and relaxed it. r²SCAN at 500 eV (PAW, Γ point, dipole correction) then relaxed it for up to 12 steps, towards 0.12 eV/Å. Atoms tagged 0 stayed where the potentials put them, and those tagged 2 moved as one body. The undoped stacks' and crystalline oxides' values were calculated beforehand in the DFT code, with the same PAW files. A threshold shift is the vacuum step of a blank, which is the same stack with a layer of HfO₂, less this stack's.", "check_against_measurements": "This method missed its check: for six elements, differences between mean shifts were 0.32 V off, where 0.25 was allowed and predicting no change gives 0.44. That supports a large change's direction, and not its size. The other quantities are unchecked. No measured shift was compared for Sn.", "limits": "There is no silicon channel, gate metal or fixed charge, and the layer was put at the interface by hand. The potentials have no explicit long-range electrostatics. PET-MAD's energies favour large dipoles more than r²SCAN's do, so it probably exaggerates differences between layers. The slab's free faces can set its gap. The melt's height is fixed by an assumed volume for each oxide, which the added thickness mostly repeats.", "note": "This is one small glass. Its step scatters from glass to glass by 0.6 to 1.2 V, depending on the layer, so only the mean of many is a prediction. A state's shares are as the DFT code divides it among the atoms, and another division would give other shares.", "zero_of_the_shifts": "The blank only adds HfO₂ to HfO₂, which should shift nothing, yet its vacuum step lies 0.26 ± 0.05 V from that of the stack with no layer, for an unknown cause. So the zero of these shifts is unsure by about that much, and those from the blank were mostly more negative than the measured ones. This layer's mean shift is negative from the blank and positive from the stack with no layer, so the calculation doesn't show which way it moves a threshold.", "threshold_shift_of_all_cells_V": {"mean": -0.098, "standard_error": 0.077, "cells": 116, "mean_from_the_stack_with_no_layer": 0.179}, "r2SCAN": {"vacuum_step_hafnia_less_silica_eV": -1.297, "slab_gap_eV": 1.132, "highest_filled_state_shares": {"O": 0.95, "Si": 0.04, "Hf": 0.0, "Mg": 0.01, "Sn": 0.0}, "lowest_empty_state_shares": {"O": 0.52, "Si": 0.02, "Hf": 0.04, "Mg": 0.0, "Sn": 0.42}, "threshold_shift_V": 0.329, "largest_force_left_eV_per_angstrom": 0.376, "dopants": {"Mg": {"effective_coordination_number": 3.73, "oxygen_bond_angstrom": 2.013, "share_of_its_oxygens_on_Si": 0.38, "share_of_its_oxygens_on_Hf": 0.75}, "Sn": {"effective_coordination_number": 4.67, "oxygen_bond_angstrom": 2.008, "share_of_its_oxygens_on_Si": 0.35, "share_of_its_oxygens_on_Hf": 0.55}}, "Si_O_Si_bridges": 43, "oxygens_on_one_Si": 11, "O_O_bonds": 0}, "structure_from_the_learned_potentials": {"cell_angstrom": [10.5, 10.5, 29.0], "elements": "O O O Si O O Si O O Si Si Si O O Si Si O Si O Si O Si Si Si O O Si O Si O O O Si Si O O Si O O Si O O Si O O O O O O O O O O Si O Si Si O O Si O O O O O O O O Si O O O O Hf Hf O O O O O O O O Hf Hf O O Hf O O O Hf O O O O Hf Hf O O O O Hf O Hf O O O Hf O Hf Hf O O O O O Hf Hf Hf O O O Hf Hf O O Hf O Hf O O O Hf O Hf O O O O Hf O Hf O O O Mg O O Sn Sn O O Sn Sn O Sn O O O O O Mg Sn O O", "tags": "0110111100111100010000100000110111010111101111010000110011100111100010102121122122212112121111111122221112222122121112211221221112222211211222111111111111111111111111", "positions_angstrom": [[9.99, 1.163, 5.382], [7.489, 1.242, 10.805], [1.114, 9.466, 14.026], [6.334, 0.602, 7.172], [0.021, 8.349, 9.299], [7.411, 3.945, 10.428], [8.236, 2.689, 11.053], [0.497, 9.648, 11.463], [8.33, 4.993, 7.875], [7.31, 4.896, 9.139], [10.38, 1.736, 9.301], [4.245, 8.771, 9.87], [7.91, 8.962, 10.411], [0.678, 1.332, 12.719], [10.016, 8.405, 7.763], [2.273, 7.023, 6.992], [2.165, 5.665, 6.094], [7.921, 7.377, 10.81], [5.89, 4.426, 8.458], [10.462, 2.546, 6.171], [2.137, 4.033, 8.163], [7.879, 7.685, 5.949], [3.798, 3.722, 11.441], [8.198, 4.75, 6.258], [9.816, 9.944, 7.262], [5.176, 10.099, 6.62], [4.969, 8.501, 6.842], [7.59, 0.715, 6.154], [5.552, 1.211, 14.51], [7.169, 6.42, 9.722], [8.616, 7.689, 7.386], [4.668, 2.441, 10.928], [0.284, 5.994, 11.39], [1.178, 8.586, 10.452], [2.608, 6.528, 8.517], [9.592, 2.836, 10.171], [9.007, 10.452, 5.937], [9.154, 10.29, 13.343], [3.528, 4.797, 10.262], [7.94, 10.494, 9.846], [2.358, 3.148, 11.928], [3.49, 7.952, 6.398], [0.229, 10.252, 12.958], [9.352, 6.684, 11.049], [9.468, 0.407, 9.481], [8.334, 8.174, 15.123], [8.546, 9.016, 5.185], [0.116, 5.115, 12.722], [6.987, 0.029, 8.537], [0.841, 7.789, 7.041], [8.214, 6.169, 5.415], [1.482, 3.083, 5.81], [4.473, 7.685, 10.962], [4.594, 0.892, 11.5], [6.249, 7.796, 6.104], [5.566, 3.624, 7.059], [2.266, 5.154, 9.318], [7.099, 7.195, 12.203], [1.316, 1.559, 10.038], [2.477, 4.132, 6.579], [10.492, 2.224, 7.754], [8.486, 2.87, 12.601], [4.917, 10.237, 10.39], [2.589, 9.043, 9.756], [0.552, 7.432, 15.922], [5.664, 2.043, 7.372], [4.088, 3.887, 6.431], [4.992, 8.235, 8.431], [1.799, 1.653, 11.605], [6.736, 4.058, 6.011], [0.86, 5.133, 10.119], [9.41, 3.754, 5.828], [3.631, 0.358, 21.801], [6.607, 0.379, 19.577], [2.219, 5.615, 22.286], [6.424, 0.907, 17.611], [10.442, 4.566, 15.619], [8.839, 2.116, 23.766], [8.841, 9.112, 23.767], [2.205, 5.557, 20.192], [1.104, 0.365, 22.001], [6.355, 3.866, 22.001], [0.782, 9.116, 23.813], [3.126, 2.109, 16.316], [10.135, 0.364, 23.393], [9.52, 2.245, 15.078], [6.246, 4.18, 18.682], [2.22, 9.115, 22.286], [4.202, 0.601, 15.327], [8.84, 5.616, 23.768], [10.205, 8.156, 18.622], [8.222, 3.898, 19.428], [7.56, 2.127, 20.179], [9.894, 5.326, 19.658], [2.794, 6.42, 14.83], [7.633, 9.087, 20.13], [3.038, 7.238, 19.475], [5.114, 9.936, 16.908], [8.883, 7.359, 21.808], [3.59, 9.113, 23.759], [8.883, 0.36, 21.81], [0.781, 2.116, 23.814], [4.313, 4.96, 14.686], [2.485, 9.138, 20.12], [6.2, 3.114, 16.855], [6.356, 0.367, 22.0], [3.63, 3.862, 21.803], [1.102, 3.865, 21.998], [4.883, 7.365, 23.388], [9.996, 2.758, 19.016], [7.471, 9.116, 22.294], [2.218, 2.116, 22.286], [3.34, 0.343, 17.6], [6.029, 2.115, 23.814], [4.809, 2.854, 14.962], [7.501, 5.732, 20.194], [4.297, 2.909, 17.696], [4.882, 0.364, 23.386], [10.135, 3.864, 23.392], [10.25, 2.916, 16.916], [2.262, 2.242, 20.099], [1.104, 7.364, 22.0], [6.356, 7.366, 22.003], [0.934, 3.967, 19.688], [4.883, 3.865, 23.387], [6.03, 5.615, 23.815], [4.838, 6.55, 19.35], [6.053, 6.358, 17.86], [7.856, 5.026, 14.356], [7.47, 2.116, 22.293], [3.588, 2.113, 23.756], [3.59, 5.616, 23.758], [0.783, 5.614, 23.812], [10.135, 7.364, 23.392], [5.429, 0.96, 12.898], [8.84, 7.276, 19.723], [3.632, 7.361, 21.801], [2.722, 4.06, 15.612], [5.005, 1.569, 20.0], [8.88, 3.863, 21.81], [7.47, 5.616, 22.295], [6.029, 9.117, 23.814], [3.382, 0.439, 19.597], [7.971, 7.034, 17.826], [1.229, 4.244, 17.768], [3.027, 0.632, 11.86], [4.631, 3.455, 19.712], [9.176, 10.253, 16.648], [2.546, 6.801, 17.654], [8.351, 0.492, 15.011], [2.32, 8.492, 15.318], [8.193, 3.426, 17.367], [5.456, 7.984, 16.897], [9.439, 8.283, 16.795], [1.568, 5.639, 16.302], [5.367, 6.64, 14.071], [7.306, 6.869, 14.19], [4.485, 4.625, 12.614], [6.952, 2.019, 15.074], [5.633, 5.067, 16.287], [1.35, 7.241, 11.381], [6.388, 10.239, 15.052], [5.186, 6.473, 12.097], [9.458, 3.965, 13.926], [5.034, 9.68, 19.056], [1.244, 1.713, 16.618]]}, "structure_after_r2SCAN": {"cell_angstrom": [10.5, 10.5, 29.0], "elements": "O O O Si O O Si O O Si Si Si O O Si Si O Si O Si O Si Si Si O O Si O Si O O O Si Si O O Si O O Si O O Si O O O O O O O O O O Si O Si Si O O Si O O O O O O O O Si O O O O Hf Hf O O O O O O O O Hf Hf O O Hf O O O Hf O O O O Hf Hf O O O O Hf O Hf O O O Hf O Hf Hf O O O O O Hf Hf Hf O O O Hf Hf O O Hf O Hf O O O Hf O Hf O O O O Hf O Hf O O O Mg O O Sn Sn O O Sn Sn O Sn O O O O O Mg Sn O O", "tags": "0110111100111100010000100000110111010111101111010000110011100111100010102121122122212112121111111122221112222122121112211221221112222211211222111111111111111111111111", "positions_angstrom": [[9.99, 1.163, 5.382], [7.463, 1.224, 10.746], [1.512, 9.672, 14.187], [6.334, 0.602, 7.172], [0.014, 8.373, 9.316], [7.407, 3.96, 10.441], [8.203, 2.661, 10.992], [0.696, 9.589, 11.574], [8.33, 4.993, 7.875], [7.31, 4.896, 9.139], [10.379, 1.732, 9.289], [4.225, 8.762, 9.825], [7.926, 8.956, 10.398], [0.802, 1.331, 12.764], [10.016, 8.405, 7.763], [2.273, 7.023, 6.992], [2.165, 5.665, 6.094], [7.911, 7.374, 10.777], [5.89, 4.426, 8.458], [10.462, 2.546, 6.171], [2.137, 4.033, 8.163], [7.879, 7.685, 5.949], [3.842, 3.691, 11.319], [8.198, 4.75, 6.258], [9.816, 9.944, 7.262], [5.176, 10.099, 6.62], [4.969, 8.501, 6.842], [7.59, 0.715, 6.154], [5.553, 1.107, 14.307], [7.128, 6.419, 9.713], [8.616, 7.689, 7.386], [4.666, 2.415, 10.748], [0.254, 5.96, 11.334], [1.21, 8.549, 10.433], [2.608, 6.528, 8.517], [9.569, 2.83, 10.142], [9.007, 10.452, 5.937], [9.414, 10.143, 13.439], [3.535, 4.834, 10.228], [7.958, 10.476, 9.815], [2.42, 3.152, 11.888], [3.49, 7.952, 6.398], [0.452, 10.247, 13.026], [9.331, 6.658, 11.005], [9.499, 0.385, 9.507], [8.312, 8.162, 14.908], [8.546, 9.016, 5.185], [0.08, 5.074, 12.667], [6.987, 0.029, 8.537], [0.841, 7.789, 7.041], [8.214, 6.169, 5.415], [1.482, 3.083, 5.81], [4.419, 7.744, 10.985], [4.615, 0.877, 11.339], [6.249, 7.796, 6.104], [5.566, 3.624, 7.059], [2.253, 5.158, 9.295], [7.076, 7.198, 12.158], [1.309, 1.565, 10.041], [2.477, 4.132, 6.579], [10.492, 2.224, 7.754], [8.435, 2.75, 12.554], [4.904, 10.239, 10.237], [2.576, 9.025, 9.687], [0.334, 7.266, 15.634], [5.664, 2.043, 7.372], [4.088, 3.887, 6.431], [4.992, 8.235, 8.431], [1.85, 1.663, 11.572], [6.736, 4.058, 6.011], [0.839, 5.1, 10.078], [9.41, 3.754, 5.828], [3.57, 0.322, 21.51], [6.589, 0.316, 19.377], [2.158, 5.579, 21.994], [6.428, 0.841, 17.392], [10.345, 4.501, 15.454], [8.778, 2.08, 23.474], [8.78, 9.076, 23.475], [2.124, 5.602, 19.862], [1.042, 0.33, 21.709], [6.294, 3.831, 21.71], [0.72, 9.08, 23.521], [3.087, 1.94, 16.022], [10.074, 0.329, 23.101], [9.456, 2.205, 14.955], [6.128, 4.055, 18.505], [2.158, 9.079, 21.995], [4.219, 0.41, 15.085], [8.779, 5.581, 23.476], [10.21, 8.099, 18.364], [8.163, 3.846, 19.226], [7.523, 2.064, 19.898], [9.82, 5.291, 19.464], [2.743, 6.478, 14.656], [7.591, 9.023, 19.833], [2.977, 7.291, 19.223], [5.183, 9.813, 16.7], [8.822, 7.324, 21.517], [3.528, 9.077, 23.468], [8.822, 0.324, 21.518], [0.72, 2.08, 23.522], [4.36, 4.832, 14.508], [2.423, 9.136, 19.838], [6.158, 2.966, 16.707], [6.294, 0.332, 21.709], [3.569, 3.826, 21.511], [1.041, 3.829, 21.706], [4.822, 7.329, 23.096], [9.967, 2.738, 18.815], [7.41, 9.08, 22.002], [2.156, 2.08, 21.994], [3.252, 0.072, 17.248], [5.968, 2.079, 23.523], [4.724, 2.713, 14.725], [7.372, 5.746, 19.812], [4.197, 2.692, 17.443], [4.821, 0.328, 23.095], [10.074, 3.828, 23.1], [10.193, 2.865, 16.75], [2.256, 2.24, 19.787], [1.043, 7.328, 21.708], [6.295, 7.331, 21.711], [0.891, 3.951, 19.479], [4.822, 3.829, 23.095], [5.968, 5.579, 23.523], [4.692, 6.482, 19.025], [6.074, 6.194, 17.74], [7.746, 5.01, 14.242], [7.408, 2.08, 22.001], [3.527, 2.077, 23.465], [3.529, 5.58, 23.466], [0.722, 5.578, 23.521], [10.074, 7.328, 23.1], [5.497, 0.905, 12.702], [8.846, 7.208, 19.47], [3.571, 7.325, 21.51], [2.7, 4.033, 15.354], [4.96, 1.502, 19.73], [8.819, 3.828, 21.518], [7.409, 5.58, 22.003], [5.968, 9.081, 23.522], [3.343, 0.41, 19.29], [7.97, 6.951, 17.561], [1.179, 4.298, 17.559], [3.074, 0.638, 11.798], [4.482, 3.365, 19.524], [9.121, 10.219, 16.546], [2.491, 7.214, 17.182], [8.343, 0.466, 14.886], [2.074, 8.241, 15.374], [8.126, 3.387, 17.186], [5.499, 7.862, 16.66], [9.301, 8.244, 16.615], [1.477, 5.502, 16.01], [5.257, 6.593, 13.937], [7.171, 6.857, 14.138], [4.611, 4.533, 12.479], [6.894, 1.961, 14.931], [5.579, 4.934, 16.139], [1.341, 7.187, 11.347], [6.436, 10.151, 14.837], [5.204, 6.41, 11.922], [9.335, 3.954, 13.788], [4.998, 9.625, 18.8], [1.215, 1.71, 16.435]]}, "run_times": ["melt and quench of 2 cells with the learned potential PET-MAD, 64 runs (166 atoms): 2,126 to 6,181 s each on 4 vCPUs (AMD EPYC, Intel Xeon).", "r²SCAN relaxation, 127 runs (166 atoms): 137 to 1,280 s each on 16 vCPUs (AMD EPYC, Intel Xeon).", "HSE06 single point, 4 runs (166 atoms): 487 to 764 s each on 16 vCPUs (AMD EPYC, Intel Xeon)."]}